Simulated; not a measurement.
{"guest": "O", "face": "θ-CuAl₂(001)", "about": "O on the face and between the atoms under it. That bears on whether it gathers at the face of a growing film of CuAl2, or is buried in it. The face was cut from the crystal with a = 6.04, c = 4.87 Å, with Al outermost.", "coverage": "4 O atoms in the cell, or 5.5 on each nm². One goes under the face while the others stay on their sites.", "method": "Plane-wave PAW DFT in VASP 6.6.1, with its usual datasets at 450 eV. rev-vdW-DF2 made the structures, from the proposals of the learned potential PET-MAD. RPBE, BEEF-vdW and r²SCAN+rVV10 are single points on those, with all lengths scaled to each one's own lattice. The face is an ideal one, in a small cell with no other defect, and energies are electronic unless they say otherwise. The slab is Al48Cu20, 11.9 Å thick with its lowest 24 atoms held, in a cell of 0.73 nm² by 25.7 Å. Its k-mesh is 3×3 for structures and 4×4 shifted for energies, which are extrapolated from a Gaussian smearing of 0.2 eV, and have a dipole correction. The slab's runs have no spin, and each state was tested for a magnet from one start in rev-vdW-DF2. Against rev-vdW-DF2's, lengths are +1.1% in RPBE, +0.4% in BEEF-vdW, -1.1% in r²SCAN+rVV10. A depth is measured from the surface that a ball of radius 4 Å traces as it rolls over the film's nuclei. An atom is on the face where that is negative, shallow down to 2.15 Å, and deep from there to 5 Å.", "search": "PET-MAD relaxed 64 layers on the lone atom's sites, and DFT 3 of them. The layer is the lowest whose atoms all stay apart and on the face. The atom that goes under is PET-MAD's most weakly bound, among those whose removal moves no other by over 0.9 Å, if there are any. PET-MAD relaxed 480 starts of that atom, on the face and under it, and found 51 minima that leave the other atoms on their sites. DFT relaxed the lowest few of each zone, and also started in up to three shallow holes where PET-MAD has no minimum. A zone's state is the lowest that ended there. Any structure in which whole planes of the film had slid was set aside, even if lower, since these values are for the unfaulted film. PET-MAD then tried 64 bands between near minima, and 48 pushes of the atom. A top is the highest saddle that DFT converged on the lowest route that was found between two states, and was followed down on both sides. A route may begin at any site on the face whose depth is less than −0.8 Å, since moves along the face are taken to be easier. A lower state or route may exist, and a hop this near the face needn't have the bulk's barrier. Last, as a test, each buried state with a film atom over 0.6 Å off its clean site was shaken at random, by about 0.08 Å an atom, and relaxed again. One such shake can miss an unstable state.", "known_errors": ["Our check against measurements, mostly quoted ones, had only lone atoms in pure metals, with no halogen and only two on a lattice site. It added the interstitials' zero-point energies. For the deepest H's energy against the enthalpy of solution in the bulk, in 14 cases (H), rev-vdW-DF2 was off by a mean 0.11 eV (24% of their mean size), and by 21% in the changes between them, which met our mark. The first figure is 42% in RPBE, 52% in BEEF-vdW and 23% in r²SCAN+rVV10. For the face's state against the deepest, beside the enthalpy of segregation, in 15 cases (C, S, Si and H), rev-vdW-DF2 was off by a mean 0.29 eV (23% of their mean size), and by 56% in the changes between them, which missed our mark. The first figure is 25% in RPBE, 25% in BEEF-vdW and 30% in r²SCAN+rVV10. Those on a lattice site were off by 0.70 eV (50%) and 0.75 eV (79%), against measurements that we had marked beforehand as weak.", "For the barriers against measured ones, most of which are of diffusion in the bulk and were set beside the inner hop's, in 15 cases (C, H, N and O), rev-vdW-DF2 was off by a mean 0.24 eV (18% of their mean size), and by 34% in the changes between them, which missed our mark. The first figure is 17% in RPBE, 19% in BEEF-vdW and 19% in r²SCAN+rVV10.", "In random samples, the differences between a case's states and tops moved by a mean 0.01 eV (1% of their mean size) and at most 0.10 eV, in 174 cases, with two more k-points each way in rev-vdW-DF2. Lone atoms' formation energies then moved by a mean 0.01 eV (1% of their mean size) and at most 0.14 eV, in 171 cases. The Bader charges' grid wasn't tested.", "Our DFT code, a second code with its own datasets, differed on the energies between states and tops by a mean 0.02 eV (1% of their mean size) and at most 0.14 eV, in 122 cases, and in r²SCAN+rVV10 by a mean 0.02 eV (1% of their mean size) and at most 0.15 eV, in 122 cases. It didn't repeat the formation energies.", "On lattice sites, a larger slab moved those differences in rev-vdW-DF2 by a mean 0.11 eV (13% of their mean size) and at most 0.53 eV, in 18 cases, and the formation energies by a mean 0.09 eV (5% of their mean size) and at most 0.59 eV, in 20 cases.", "Between the atoms, a larger slab moved those differences in rev-vdW-DF2 by a mean 0.08 eV (4% of their mean size) and at most 0.37 eV, in 9 cases, and the formation energies by a mean 0.05 eV (4% of their mean size) and at most 0.20 eV, in 9 cases.", "With three times the starts, on the same potential, 1 of 119 states and 1 of 15 tops were new or over 0.05 eV lower."], "states": {"on the face": {"mean_formation_energy_eV": {"from": "H2O less H2, in the gas", "rev-vdW-DF2": -2.33, "RPBE": -1.89, "BEEF-vdW": -2.24, "r²SCAN+rVV10": -2.51, "range": "0.62 eV, 28% of their mean size", "signs": "agree"}, "in_rev-vdW-DF2": {"depth_Å": -1.17, "height_over_the_clean_face's_outermost_atoms_Å": 0.98, "nearest_neighbours_Å": {"Al": [1.84, 1.87, 1.91]}, "nearest_other_guest_Å": 3.36, "bader_charge_e": -1.73, "largest_move_of_a_film_atom_Å": 0.63, "strain_energy_of_the_film_without_its_guests_on_the_structures_mesh_eV": 0.72, "wavenumbers_cm-1": "358 415 484", "it_and_its_neighbours_Å": "O 0.00 0.00 0.98; Al 1.59 -0.52 0.22; Al -1.45 -0.65 -0.01; Al -0.17 1.75 0.22; O 3.69 3.00 0.97; O 0.35 3.34 0.97; O 3.34 -0.35 0.97"}}, "shallow": {"energy_over_that_on_the_face_eV": {"rev-vdW-DF2": 0.81, "RPBE": 1.02, "BEEF-vdW": 0.96, "r²SCAN+rVV10": 1.01, "range": "0.21 eV, 22% of their mean size", "signs": "agree"}, "in_rev-vdW-DF2": {"depth_Å": 1.09, "height_over_the_clean_face's_outermost_atoms_Å": -1.39, "nearest_neighbours_Å": {"Al": [1.82, 1.87, 1.97, 1.98]}, "nearest_other_guest_Å": 2.55, "bader_charge_e": -1.79, "largest_move_of_a_film_atom_Å": 0.69, "strain_energy_of_the_film_without_its_guests_on_the_structures_mesh_eV": 0.84, "wavenumbers_cm-1": "339 422 574", "it_and_its_neighbours_Å": "O 0.00 0.00 -1.39; Al -1.59 -0.03 -2.27; Al 1.63 0.00 -2.32; Al 0.16 1.37 0.01; Al 0.13 -1.44 -0.05; O 4.11 -0.63 1.03; O 0.81 -0.07 1.02; O 3.69 -4.00 1.01"}}, "deep": {"energy_over_that_on_the_face_eV": {"rev-vdW-DF2": 1.01, "RPBE": 1.2, "BEEF-vdW": 1.15, "r²SCAN+rVV10": 1.17, "range": "0.19 eV, 17% of their mean size", "signs": "agree"}, "in_rev-vdW-DF2": {"depth_Å": 3.45, "height_over_the_clean_face's_outermost_atoms_Å": -3.66, "nearest_neighbours_Å": {"Al": [1.87, 1.87, 1.95, 1.98]}, "nearest_other_guest_Å": 5.86, "bader_charge_e": -1.83, "largest_move_of_a_film_atom_Å": 0.66, "strain_energy_of_the_film_without_its_guests_on_the_structures_mesh_eV": 0.88, "wavenumbers_cm-1": "357 394 506", "it_and_its_neighbours_Å": "O 0.00 0.00 -3.66; Al 1.54 -0.03 -4.71; Al -1.62 -0.03 -4.60; Al -0.05 1.45 -2.35; Al 0.00 -1.44 -2.30; O 3.91 3.62 1.00; O 0.62 4.14 1.01; O 3.56 0.26 0.99"}}}, "barriers": {"rates": "By transition-state theory for one atom, at kT/h over the highest in free energy of the top and the two states, with no tunnelling or count of equivalent paths. Only that atom vibrates, harmonically and as in rev-vdW-DF2, with modes under 50 cm⁻¹ raised to that. At a top it has the two modes across its own motion.", "°C": [200, 300, 400], "from the face to the shallow state": {"route": "PET-MAD's route has 1 saddle.", "inward": {"barrier_eV": {"rev-vdW-DF2": 1.74, "RPBE": 1.87, "BEEF-vdW": 1.79, "r²SCAN+rVV10": 2.05, "range": "0.31 eV, 17% of their mean size"}, "rev-vdW-DF2_zero_point_change_to_the_top_eV": -0.02, "rev-vdW-DF2_prefactor_at_300_°C_per_s": "6.8e+12", "log10_rate_constant_per_s": {"rev-vdW-DF2": [-5.5, -2.3, 0.0], "RPBE": [-6.9, -3.5, -1.0], "BEEF-vdW": [-6.1, -2.8, -0.4], "r²SCAN+rVV10": [-8.8, -5.0, -2.3], "range": [3.3, 2.7, 2.3]}}, "outward": {"barrier_eV": {"rev-vdW-DF2": 0.93, "RPBE": 0.85, "BEEF-vdW": 0.84, "r²SCAN+rVV10": 1.03, "range": "0.19 eV, 21% of their mean size"}, "rev-vdW-DF2_zero_point_change_to_the_top_eV": -0.02, "rev-vdW-DF2_prefactor_at_300_°C_per_s": "7.2e+12", "log10_rate_constant_per_s": {"rev-vdW-DF2": [3.2, 4.9, 6.1], "RPBE": [4.0, 5.6, 6.7], "BEEF-vdW": [4.1, 5.7, 6.8], "r²SCAN+rVV10": [2.1, 4.0, 5.3], "range": [2.0, 1.7, 1.5]}}, "top_in_rev-vdW-DF2": {"depth_Å": 0.42, "height_over_the_clean_face's_outermost_atoms_Å": -0.76, "nearest_neighbours_Å": {"Al": [1.81, 1.89, 1.9]}, "nearest_other_guest_Å": 2.49, "bader_charge_e": -1.75, "largest_move_of_a_film_atom_Å": 0.81, "strain_energy_of_the_film_without_its_guests_on_the_structures_mesh_eV": 1.1, "wavenumbers_cm-1": "387 579", "it_and_its_neighbours_Å": "O 0.00 0.00 -0.76; Al -0.28 0.10 -2.55; Al 0.95 -1.38 0.10; Al 0.84 1.46 0.12; O -3.68 -0.40 1.04; O 1.64 0.06 1.11; O -4.11 -3.75 1.03"}, "minima_on_its_two_sides_in_rev-vdW-DF2": {"outer": {"is": "on the face", "depth_Å": -0.23, "eV_against_the_top_on_the_structures_mesh": -0.3}, "inner": {"is": "shallow", "depth_Å": 1.09, "eV_against_the_top_on_the_structures_mesh": -0.88}}}, "from the shallow state to the deep state": {"route": "PET-MAD's route has 7 saddles, of which DFT tried the highest 4.", "inward": {"no_single_barrier_or_rate": "In rev-vdW-DF2 on the structures' mesh, the route passes a minimum 0.82 eV under this state, at a depth of -1.2 Å, from which it has to climb 2.17 eV. That minimum would hold the atom, and the top's height wouldn't give the time that this way takes.", "top_over_this_state_eV": {"rev-vdW-DF2": 1.42, "RPBE": 1.45, "BEEF-vdW": 1.48, "r²SCAN+rVV10": 1.56, "range": "0.14 eV, 9% of their mean size"}}, "outward": {"no_single_barrier_or_rate": "In rev-vdW-DF2 on the structures' mesh, the route passes a minimum 0.99 eV under this state, at a depth of -1.2 Å, from which it has to climb 1.83 eV. That minimum would hold the atom, and the top's height wouldn't give the time that this way takes.", "top_over_this_state_eV": {"rev-vdW-DF2": 1.22, "RPBE": 1.28, "BEEF-vdW": 1.29, "r²SCAN+rVV10": 1.4, "range": "0.18 eV, 14% of their mean size"}}, "top_in_rev-vdW-DF2": {"depth_Å": 2.61, "height_over_the_clean_face's_outermost_atoms_Å": -2.52, "nearest_neighbours_Å": {"Al": [1.84, 1.84, 2.06, 2.15]}, "nearest_other_guest_Å": 5.55, "bader_charge_e": -1.79, "largest_move_of_a_film_atom_Å": 0.77, "strain_energy_of_the_film_without_its_guests_on_the_structures_mesh_eV": 1.42, "wavenumbers_cm-1": "267 559", "it_and_its_neighbours_Å": "O 0.00 0.00 -2.52; Al 0.62 1.71 -2.24; Al 0.67 -1.68 -2.17; Al -2.01 0.07 -2.07; Al -0.58 0.03 -4.59; O -3.92 3.77 1.04; O 1.36 -4.23 1.04; O 4.26 0.37 1.02"}, "minima_on_its_two_sides_in_rev-vdW-DF2": {"outer": {"is": "shallow", "depth_Å": 1.42, "eV_against_the_top_on_the_structures_mesh": -1.22}, "inner": {"is": "deep", "depth_Å": 3.47, "eV_against_the_top_on_the_structures_mesh": -1.19}}}}, "run_times": ["rev-vdW-DF2 single points on a crystal at several volumes in VASP (6 atoms): 532 s on 16 vCPUs (AMD EPYC).", "RPBE single points on a crystal at several volumes in VASP (6 atoms): 125 s on 16 vCPUs (AMD EPYC).", "BEEF-vdW single points on a crystal at several volumes in VASP (6 atoms): 625 s on 16 vCPUs (AMD EPYC).", "r²SCAN+rVV10 single points on a crystal at several volumes in VASP (6 atoms): 693 s on 16 vCPUs (AMD EPYC).", "a search with the learned potential PET-MAD, 9 runs (68 to 72 atoms): 25 to 3,458 s each on 16 vCPUs (AMD EPYC, Intel Xeon).", "rev-vdW-DF2 relaxation of a slab in VASP, with the learned potential PET-MAD choosing the steps, 20 runs (68 to 72 atoms): 306 to 1,741 s each on 16 vCPUs (AMD EPYC, Intel Xeon).", "rev-vdW-DF2 single point on a slab in VASP, with Bader's charges by critic2, 11 runs (68 to 72 atoms): 351 to 731 s each on 16 vCPUs (AMD EPYC, Intel Xeon).", "RPBE, BEEF-vdW and r²SCAN+rVV10 single points on a slab in VASP, 6 runs (68 to 72 atoms): 2,078 to 3,160 s each on 16 vCPUs (AMD EPYC, Intel Xeon).", "rev-vdW-DF2 test for spin in VASP (68 atoms): 2,000 s on 16 vCPUs (AMD EPYC).", "rev-vdW-DF2 test for spin, force constants of a guest, and single point without it in VASP, 6 runs (72 atoms): 1,423 to 3,380 s each on 16 vCPUs (AMD EPYC, Intel Xeon).", "rev-vdW-DF2 search for a saddle in VASP, with the learned potential PET-MAD choosing the steps, 5 runs (72 atoms): 951 to 1,998 s each on 16 vCPUs (AMD EPYC).", "rev-vdW-DF2 relaxations from a saddle's two sides in VASP, with the learned potential PET-MAD choosing the steps, 2 runs (72 atoms): 1,680 to 4,190 s each on 16 vCPUs (AMD EPYC).", "rev-vdW-DF2 band between two minima in VASP, with the learned potential PET-MAD choosing the steps (72 atoms): 7,130 s on 32 vCPUs (AMD EPYC).", "rev-vdW-DF2 relaxation of a molecule, and its single points in four functionals, in VASP, 2 runs (2 to 3 atoms): 132 to 209 s each on 16 vCPUs (AMD EPYC)."]}